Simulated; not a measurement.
{"material": "amorphous Al₆₈Mg₂₂Si₁₀ oxide", "nominal_atomic_percent": {"Al": 27.87, "Mg": 9.02, "O": 59.02, "Si": 4.1}, "how_its_cells_were_made": "The learned potential PET-MAD-S 1.6 cooled 6 melts of about 100 atoms (starting temperature 3100 to 3400 K) at 68 to 74 K/ps, with its pressure corrected to DFT's, to 45% of their starting temperature, and then to 300 K in a few ps. VASP, in r²SCAN+rVV10 without spin, then relaxed each glass's atoms and volume at 0 K. Springs kept the hot anions from pairing. So fast a quench leaves more disorder than a real glass has, and the composition may really crystallise or unmix.", "cell": "Number 5 of 6. One cell's values scatter about the glass's.", "atoms_in_the_cell": {"Al": 28, "Mg": 9, "O": 59, "Si": 4}, "structure": {"method": "A learned potential's quench, last relaxed in r²SCAN+rVV10 by our DFT code.", "cubic_cell_side_angstrom": 10.348, "positions_angstrom": {"Al": [[10.05, 1.38, 4.7], [2.65, 6.14, 0.1], [5.62, 9.65, 9.2], [8.34, 7.02, 5.19], [5.48, 4.86, 10.29], [8.96, 3.96, 4.08], [4.95, 0.13, 3.04], [5.43, 7.74, 4.73], [6.01, 5.41, 3.24], [2.14, 1.08, 6.99], [1.43, 4.37, 2.75], [6.77, 8.8, 1.65], [7.92, 10.23, 6.89], [6.15, 3.21, 5.47], [0.82, 0.26, 1.53], [2.12, 8.72, 8.72], [3.55, 8.85, 0.81], [8.67, 4.2, 9.86], [0.07, 3.71, 6.76], [9.63, 2.56, 1.63], [2.92, 7.12, 3.18], [8.6, 9.97, 9.9], [2.02, 5.74, 7.43], [2.44, 9.9, 4.77], [10.19, 7.31, 0.26], [6.75, 7.56, 7.23], [2.76, 1.98, 2.71], [4.86, 0.68, 6.51]], "Mg": [[8.71, 5.89, 2.24], [0.15, 1.29, 8.9], [7.6, 6.92, 9.96], [4.31, 7.16, 8.09], [3.49, 4.75, 4.76], [7.44, 0.66, 3.98], [6.57, 3.0, 1.96], [0.67, 6.68, 4.89], [4.24, 3.67, 7.82]], "O": [[1.12, 1.95, 1.97], [0.59, 5.39, 6.54], [4.47, 6.57, 3.77], [7.55, 4.45, 3.03], [9.8, 0.59, 0.46], [3.38, 4.99, 6.69], [6.13, 10.23, 7.54], [7.06, 5.06, 9.47], [6.08, 3.89, 7.18], [5.45, 4.73, 1.65], [10.23, 3.12, 5.13], [8.14, 3.01, 0.72], [8.76, 0.4, 8.34], [1.83, 4.95, 9.03], [7.9, 8.5, 6.37], [5.29, 4.19, 4.38], [8.06, 9.36, 2.79], [8.68, 0.62, 5.51], [4.0, 2.09, 1.52], [0.03, 3.2, 10.12], [2.01, 4.64, 1.03], [1.88, 5.8, 3.64], [6.24, 7.86, 8.84], [0.97, 2.43, 7.52], [3.11, 7.24, 1.45], [9.65, 8.14, 4.59], [3.27, 0.49, 3.49], [4.99, 9.21, 1.75], [3.86, 8.69, 9.39], [0.22, 10.05, 3.08], [7.75, 6.1, 6.86], [7.84, 3.78, 5.6], [3.41, 10.05, 6.23], [2.49, 2.42, 9.79], [5.24, 7.42, 6.42], [4.9, 3.29, 9.67], [5.55, 9.41, 4.31], [2.2, 8.27, 4.25], [4.2, 5.89, 9.61], [10.01, 7.64, 2.02], [4.64, 0.69, 9.71], [9.31, 5.73, 4.42], [8.91, 3.94, 7.96], [1.44, 7.44, 9.92], [7.13, 7.11, 1.48], [6.96, 9.76, 0.12], [2.39, 7.43, 7.55], [2.17, 9.84, 0.88], [8.99, 1.99, 3.28], [9.34, 5.76, 0.19], [10.08, 4.16, 2.49], [1.51, 10.28, 8.27], [5.97, 1.51, 5.43], [6.87, 6.82, 4.24], [9.09, 8.3, 9.75], [1.24, 0.72, 5.37], [6.2, 1.25, 2.67], [2.55, 3.38, 3.66], [3.74, 1.95, 7.12]], "Si": [[1.56, 3.72, 10.04], [9.56, 8.79, 3.12], [7.59, 4.49, 7.1], [4.05, 2.04, 10.27]]}}, "density": {"method": "The volume that VASP's r²SCAN+rVV10 gave after the learned potential's quench.", "known_error": "It was 4% from the measured density (root mean square) in 45 oxide glasses and dense films.", "g_per_cm3": 3.04}, "thermal_conductivity": {"method": "Calculated by the harmonic theory of Allen and Feldman, in r²SCAN+rVV10 without spin, by our plane-wave PAW DFT code. That relaxed the cell's atoms again at its volume, to 0.003 eV/Å, and found its force constants by perturbation theory, at 500 eV and Γ. They were interpolated to 4×4×4 wavevectors, with the long-ranged forces of the Born charges. A mode's diffusivity sums its couplings to the others by the heat flux, and we gave that sum's delta function a Gaussian's standard deviation of 1.5 meV, which is four spacings of the lower half of the modes. The modes have Bose–Einstein statistics, and the structure is frozen at every temperature. Anharmonicity, the long free paths of sound waves, any electrons' heat and a film's interfaces are left out.", "known_error": "It usually reads low, and it failed its check on films. For about 55 bulk oxide glasses at room temperature, it gave a median 0.8 of the measured value, and 0.65 to 1.1 for eight in ten. About a quarter of those were measured as diffusivities, which we multiplied by our own heat capacities. For 19 oxide and nitride films the median was 0.8 too, but that range was 0.5 to 1.6, and it predicted the changes between one laboratory's films no better than assuming none. In–Zn and In–Ga–Zn oxides read 0.45 to 0.75, and no oxide of Hf or Zr could be checked. Other temperatures are nearly unchecked, and the cold values can be much lower still, as Si₃N₄'s was at 100 K.", "at_300_k_w_per_m_k": 1.46, "along_x_y_and_z_at_300_k_w_per_m_k": [1.45, 1.52, 1.4], "by_temperature_w_per_m_k": {"100 K": 0.589, "150 K": 0.919, "200 K": 1.16, "250 K": 1.33, "300 K": 1.46, "400 K": 1.61, "500 K": 1.7, "600 K": 1.76}}, "dielectric_response": {"method": "Perturbation theory in r²SCAN+rVV10 by our DFT code, on a shifted 2×2×2 mesh, with the ions' part from the harmonic modes at Γ. One soft mode can dominate that part in a cell.", "known_error": "These weren't themselves checked against measurements. In 356 oxide cells both constants were a median 2% above those of a method in VASP, whose static constant erred by about 25% against measured oxides. That one was 1.6 to 1.8 times too high for five of nine films with much La or Zr, and only 0.4 to 0.6 of the four highest measured constants, those of Nb₂O₅, SrTa₂O₆, LaLuO₃ and a bismuth borate.", "electronic_dielectric_constant": 2.76, "static_dielectric_constant": 8.84, "mean_born_charges_e": {"Al": 2.71, "Mg": 2.02, "O": -1.81, "Si": 3.21}}, "run_times": ["r²SCAN+rVV10 relaxation, perturbation theory with a field and Allen–Feldman sums in our DFT code (100 atoms): 361 s on 16 vCPUs (AMD EPYC)."]}